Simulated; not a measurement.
{"material": "amorphous Si₃₃Ge₃₂S₃₅", "nominal_atomic_percent": {"Ge": 32.0, "S": 35.0, "Si": 33.0}, "how_its_cells_were_made": "A learned potential (a NEP) cooled 6 melts of about 100 atoms (starting temperature 1200 K) at 0.7 K/ps, under 0.3 GPa, and another, PET-MAD, annealed them. VASP, in r²SCAN+rVV10 without spin, then relaxed each glass's atoms and volume at 0 K. The melts were cooled under a load, which was chosen to bring six trial glasses near their measured densities. So fast a quench leaves more disorder than a real glass has, and the composition may really crystallise or unmix.", "cell": "Number 4 of 6. One cell's values scatter about the glass's.", "atoms_in_the_cell": {"Ge": 32, "S": 35, "Si": 33}, "structure": {"method": "A learned potential's quench, last relaxed in r²SCAN+rVV10 by our DFT code.", "cubic_cell_side_angstrom": 13.076, "positions_angstrom": {"Ge": [[5.32, 9.27, 11.9], [2.79, 9.31, 12.31], [3.58, 2.24, 12.45], [3.89, 12.3, 9.65], [6.06, 1.96, 12.35], [7.32, 3.57, 0.66], [12.7, 11.96, 1.61], [2.73, 9.71, 1.75], [0.52, 9.87, 5.34], [12.41, 12.06, 8.67], [13.05, 2.45, 0.28], [1.87, 4.0, 0.03], [0.34, 5.74, 12.27], [4.73, 11.26, 1.78], [6.81, 7.4, 11.34], [6.01, 11.42, 10.72], [1.91, 3.63, 6.62], [12.5, 8.78, 10.35], [12.0, 10.83, 12.45], [6.15, 12.53, 12.99], [0.18, 4.87, 9.91], [9.48, 12.38, 11.96], [2.16, 3.51, 9.18], [9.69, 2.95, 1.11], [12.47, 7.01, 8.53], [10.59, 8.71, 1.72], [6.87, 7.47, 2.06], [9.35, 0.94, 2.76], [7.96, 11.06, 0.88], [8.44, 11.46, 9.76], [10.89, 5.42, 12.98], [6.7, 5.9, 0.15]], "S": [[12.78, 8.36, 1.61], [3.9, 4.77, 10.04], [5.04, 12.3, 3.79], [6.21, 1.58, 10.05], [5.96, 3.28, 2.49], [3.03, 8.04, 8.46], [7.0, 12.58, 6.42], [1.36, 7.71, 11.4], [6.82, 8.85, 8.26], [3.67, 11.69, 7.44], [4.44, 5.72, 0.25], [10.5, 6.67, 11.0], [1.56, 2.72, 3.48], [1.6, 6.23, 3.28], [0.85, 10.3, 9.02], [11.59, 4.3, 3.42], [0.4, 6.95, 6.37], [3.22, 8.67, 5.1], [1.11, 12.45, 5.08], [9.34, 1.53, 8.22], [3.72, 5.47, 6.59], [9.52, 2.07, 12.04], [10.73, 4.65, 6.72], [11.74, 3.19, 9.68], [0.84, 0.65, 8.23], [9.79, 6.62, 1.55], [8.95, 2.22, 4.69], [8.49, 4.3, 9.97], [3.17, 0.77, 1.12], [8.25, 6.27, 4.85], [12.26, 2.12, 6.1], [6.74, 3.64, 7.27], [6.46, 9.36, 5.02], [3.44, 1.82, 6.33], [5.07, 6.54, 3.43]], "Si": [[6.84, 11.43, 4.57], [8.65, 11.66, 3.11], [7.66, 2.65, 8.95], [6.37, 6.92, 9.06], [9.81, 9.71, 3.79], [11.67, 0.49, 3.04], [9.06, 8.24, 11.21], [10.41, 8.14, 7.51], [2.47, 7.27, 6.56], [11.08, 9.68, 5.8], [10.87, 11.81, 6.75], [0.51, 10.03, 2.75], [11.58, 2.03, 11.44], [12.12, 0.14, 5.29], [9.28, 6.23, 6.73], [6.15, 9.5, 1.07], [9.77, 9.84, 12.8], [7.74, 5.3, 8.21], [12.64, 2.59, 2.63], [2.66, 1.38, 10.38], [4.21, 6.24, 8.61], [4.54, 4.8, 2.16], [2.32, 0.12, 6.79], [1.13, 12.99, 11.39], [8.84, 9.16, 9.07], [1.16, 0.36, 0.54], [11.93, 12.8, 10.9], [3.19, 7.69, 3.18], [8.01, 8.25, 4.05], [2.28, 4.37, 2.37], [10.74, 3.27, 5.09], [8.78, 12.61, 7.66], [2.1, 11.02, 10.7]]}}, "density": {"method": "The volume that VASP's r²SCAN+rVV10 gave after the learned potential's quench.", "known_error": "It was about 4% under the measured density in 32 chalcogenide glasses and films.", "g_per_cm3": 3.25}, "thermal_conductivity": {"method": "Calculated by the harmonic theory of Allen and Feldman, in r²SCAN+rVV10 without spin, by our plane-wave PAW DFT code. That relaxed the cell's atoms again at its volume, to 0.003 eV/Å, and found its force constants by perturbation theory, at 300 eV and Γ. They were interpolated to 4×4×4 wavevectors, with the long-ranged forces of the Born charges. A mode's diffusivity sums its couplings to the others by the heat flux, and we gave that sum's delta function a Gaussian's standard deviation of 0.7 meV, which is four spacings of the lower half of the modes. The modes have Bose–Einstein statistics, and the structure is frozen at every temperature. Anharmonicity, the long free paths of sound waves, any electrons' heat and a film's interfaces are left out.", "known_error": "It usually reads low, and it failed its check on changes. For about 35 chalcogenide glasses and films at room temperature, it gave a median of about 0.75 of the measured value, and 0.6 to 1.15 for eight in ten. Most bulk selenides read about 0.7, as did Ge₂Sb₂Te₅, the best-measured film, while one laboratory's films and two Te-rich glasses mostly read high. It followed the changes among bulk Ge–Ga–Se glasses, but among like tellurides it did worse than assuming none. Other temperatures are unchecked, and many such glasses soften or crystallise below 600 K.", "at_300_k_w_per_m_k": 0.34, "along_x_y_and_z_at_300_k_w_per_m_k": [0.327, 0.367, 0.326], "by_temperature_w_per_m_k": {"100 K": 0.266, "150 K": 0.305, "200 K": 0.324, "250 K": 0.334, "300 K": 0.34, "400 K": 0.347, "500 K": 0.35, "600 K": 0.352}}, "dielectric_response": {"method": "Perturbation theory in r²SCAN+rVV10 by our DFT code, on one shifted k-point, with the ions' part from the harmonic modes at Γ. One soft mode can dominate that part in a cell.", "known_error": "These weren't checked against measurements, and defect levels in a quenched cell's gap can inflate them. In 99 chalcogenide cells the electronic constant was a median 6% above that of a method in VASP, and the static one 9%. In this cell, the program warned that the k-points may be too few for this response.", "electronic_dielectric_constant": 12.0, "static_dielectric_constant": 16.0, "mean_born_charges_e": {"Ge": 0.9, "S": -1.96, "Si": 1.2}}, "run_times": ["r²SCAN+rVV10 relaxation, perturbation theory with a field and Allen–Feldman sums in our DFT code (100 atoms): 460 s on 16 vCPUs (AMD EPYC)."]}